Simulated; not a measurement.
{"formula": "Ba2Ni5Sn4", "space_group": "C2/m", "property": "electric field gradients and quadrupole couplings", "method": {"name": "r²SCAN", "program": "our DFT code", "known_error": "In our tests on 74 crystals, 83 quadrupole couplings of various elements lay typically 10% from the measured ones, and within 25% four times in five, though small ones can be far off."}, "notes": ["The gradients are for atoms at rest. Vzz is the tensor's principal value of largest size. A coupling is the size of eQVzz/h, for the isotope's tabulated quadrupole moment Q (Stone, IAEA, INDC(NDS)-0833, 2021). A site's number counts its element's sites in the structure's order.", "Spin–orbit coupling is left out, which can move the gradients at and beside Sn. In our tests it moved some heavy elements' by next to nothing, and Bi's in Bi₂Se₃ by over half."], "caution": "Some of these results are doubtful; see the notes after them.", "structure": {"cell": {"a": 13.144, "b": 4.274, "c": 9.608, "beta": 113.99}, "sites": [["Ba", "4i", 0.3235, 0, 0.35], ["Ni", "2a", 0, 0, 0], ["Ni", "4i", 0.1438, 0, 0.9004], ["Ni", "4i", 0.4799, 0, 0.819], ["Sn", "4i", 0.0429, 0, 0.3221], ["Sn", "4i", 0.3463, 0, 0.9448]], "relaxed_in": "r²SCAN", "starting_structure": "a guess, made by putting other elements into another crystal's structure, and relaxing or resizing it with learned potentials"}, "values": {"sites": {"Ba": {"Vzz_1e21_V_per_m2": -4.11, "asymmetry": 0.58, "Vzz_axis": "at 39° to its shortest bond (to Ni)", "isotope": "137Ba", "quadrupole_coupling_size_MHz": 23.5, "highest_NQR_line_MHz": 12.4}, "Ni1": {"Vzz_1e21_V_per_m2": 0.63, "asymmetry": 0.96, "isotope": "61Ni", "quadrupole_coupling_size_MHz": 2.47, "highest_NQR_line_MHz": 1.41}, "Ni2": {"Vzz_1e21_V_per_m2": -2.16, "asymmetry": 0.76, "isotope": "61Ni", "quadrupole_coupling_size_MHz": 8.47, "highest_NQR_line_MHz": 4.63}, "Ni3": {"Vzz_1e21_V_per_m2": -1.77, "asymmetry": 0.33, "isotope": "61Ni", "quadrupole_coupling_size_MHz": 6.92, "highest_NQR_line_MHz": 3.52}, "Sn1": {"Vzz_1e21_V_per_m2": 16.3, "asymmetry": 0.09}, "Sn2": {"Vzz_1e21_V_per_m2": -8.24, "asymmetry": 0.01}}}, "ground_state": {"method": "r²SCAN", "program": "our DFT code", "energy_above_hull_meV_per_atom": 67, "magnetic_order": "none"}, "notes_on_the_results": {"notes": ["The gradient at Ni1, Ni2 and Ni3 is less sure than the known error says. In our repeats of gradients over 0.3 × 10²¹ V/m² that passed our other checks, our DFT code's and VASP's sizes differed by over a quarter at 17 of 48 sites of Ni and 12 of 44 of Ir, against 4% of all others.", "At Ni1, Ni2, Ni3, Sn1 and Sn2, a coarser mesh of k-points may change the gradient by up to a quarter, or by 0.04 × 10²¹ V/m² where it is small.", "Where the asymmetry is near 1, Vzz's sign and axis say little."]}, "run_times": {"this_property": ["Our DFT code, r²SCAN single point with electric field gradients, 2 runs (11 atoms): 14 s (400 k-points) and 35 s (735 k-points) on 16 vCPUs."]}}